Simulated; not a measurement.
{"formula": "Ni3RhIr", "space_group": "P-1", "property": "magnetic ground state among collinear orders", "method": {"name": "r²SCAN", "program": "dft", "known_error": "On metals of V to Ni other than oxides and halides in our tests, it told rightly whether a magnet has a net moment or is an antiferromagnet in 82 of 96, made strong magnets' net moments 14% too large on average, and gave moments to 13 of 22 that have no magnetic order. Its competing phases and elements may have used any of our builds. Put on one zero, their energies agreed within 0.13 meV per atom in nine of ten, but about one magnetic run in fifty ended in another state."}, "notes": ["The moments are spins alone, and a site's is that within a sphere whose radius is about 0.4 of its atom's shortest bond.", "A label such as Ni1 counts that element's sites, in the structure's order.", "The values with spin–orbit coupling rest on a further run, with no atom moved and the spins started along c. All the others leave it out.", "Moments that are too large can reverse the polarisation's sign, as they do in iron.", "In our tests r²SCAN made most magnetic metals' net moments too large, a few by over half. A weak moment can be several times too large, and even a large one may not be real."], "caution": "Some of these results are doubtful; see the notes after them.", "structure": {"cell": {"a": 4.447, "b": 5.239, "c": 5.716, "alpha": 76.74, "beta": 75.43, "gamma": 72.91}, "sites": [["Ni", "2i", 0.0005, 0.2486, 0.4984], ["Ni", "2i", 0.1939, 0.0502, 0.1028], ["Ni", "2i", 0.1968, 0.5501, 0.1037], ["Rh", "2i", 0.3956, 0.3498, 0.7064], ["Ir", "2i", 0.3984, 0.8493, 0.7057]], "relaxed_in": "r²SCAN", "starting_structure": "a calculated one from the Alexandria database"}, "values": {"magnetic_order": "ferromagnetic", "kind_of_order_is_decided_in_this_method": true, "net_moment_μB_per_formula_unit": 3.68, "magnetisation_T": 0.71, "site_moments_μB": {"Ni1": 0.9, "Ni2": 0.88, "Ni3": 0.9, "Rh": 0.65, "Ir": 0.56}, "spin_polarisation_at_fermi_level_percent": -44, "with_spin_orbit": {"sizes_of_spin_moments_μB": {"Ni": 0.87, "Rh": 0.64, "Ir": 0.52}, "net_spin_moment_μB_per_formula_unit": 3.55}, "without_it_on_the_same_k_points": {"sizes_of_spin_moments_μB": {"Ni": 0.89, "Rh": 0.65, "Ir": 0.56}, "net_spin_moment_μB_per_formula_unit": 3.66}, "list_of_orders": [{"order": "parallel spins", "energy_meV_per_magnetic_atom": 0}, {"order": "spins opposed in all of the Ni2–Ni2 pairs at 2.54 Å, half of the Ni3–Rh pairs at 2.56 Å, all of the Ni3–Ni3 pairs at 2.61 Å and none of the Ir–Ir pairs at 2.63 Å (0.7 μB on Ni, 0.4 μB on Rh and 0.4 μB on Ir)", "energy_meV_per_magnetic_atom": 27}, {"order": "spins opposed in all of the Ni2–Ni2 pairs at 2.54 Å, none of the Ni3–Rh pairs at 2.56 Å, none of the Ni3–Ni3 pairs at 2.61 Å and all of the Ir–Ir pairs at 2.63 Å (0.4 to 0.8 μB on Ni, 0.4 μB on Rh and 0.2 μB on Ir)", "energy_meV_per_magnetic_atom": 27}]}, "ground_state": {"method": "r²SCAN", "program": "dft", "energy_above_hull_meV_per_atom": 32}, "notes_on_the_results": {"notes": ["By their coarse meshes of k-points, the list's energies can be several meV off.", "The polarisation is averaged over about 0.1 eV, and is negative since it favours the minority spin.", "This is the lowest state found from 44 collinear starts. The list's distances and energies, per Ni or Rh or Ir atom, are from rougher runs with fewer k-points, on the structure relaxed from parallel spins. With the two compared states relaxed and with the full k-points, the best other state (spins opposed in all of the Ni2–Ni2 pairs at 2.54 Å, none of Ni3–Rh at 2.56 Å, none of Ni3–Ni3 at 2.61 Å and all of Ir–Ir at 2.63 Å) lies 25 meV per Ni or Rh or Ir atom higher. The list leaves out further states, from +27 up."]}}